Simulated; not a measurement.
{"series": "On GaF₃(01-12) at its fivefold site, GaL₃ hands one L to one Ga atom, and leaves with one of the surface's halogen atoms", "what_changes": "the ligand L", "about": "These values are gathered from the members' own records, and the series may have further members that aren't given here. A pair of members is compared in the methods that have both. The methods disagree on it if two put it in opposite orders, each by more than any stated margin, and it's otherwise too close to tell if one is within that margin. Signs are counted likewise. A percentage is null where the mean size is within the margin. Agreement between methods doesn't show that they're right.", "quantities": [{"quantity": "the reaction energy, in eV", "methods_and_checks": ["A model of a step in thermal atomic layer etching. Materials and reagents are varied systematically, so this pair needn't be a known or workable etch. A star marks what is bound to the surface. Each gas is the one written molecule, though some would condense or form dimers, as those of Al and Ga do strongly. Plane-wave PAW DFT on slabs in the DFT code, with no zero-point terms. A learned potential proposed the structures, r²SCAN+rVV10 converged them, and any other method is a single point on those. This sort missed our check against the temperatures at which chlorosilanes begin to exchange Cl for F on fluoride powders, which tests only an order. Over 14 cases, the path's highest point over the free reagent in r²SCAN+rVV10 put 16 of 22 like pairs (73%) in the measured order, where the mark was 75% and chance gives 50%. No other reagent or sort of surface was tested. Si(CH₃)₄, which doesn't react, lay above SiCl₄ on 5 of the 5 fluorides that have both values, where the mark was 5 of 6. No single step's measured barrier was found. RPBE has no dispersion term, so can put a state that dispersion binds, as it does a large adsorbed molecule, far too high. The methods' agreement is therefore also counted without it. A search with twice the effort and another seed led DFT to a highest saddle or a product over 0.1 eV lower in 8 of 28 repeated cases (by up to 1.19 eV), and to another sort of outcome in 3. On bare oxides alone, it found a lower one in 4 of 7. "], "members": [{"member": "CH₃", "note": "F* + Ga(CH₃)₃ → CH₃* + GaF(CH₃)₂.", "r²SCAN+rVV10": 0.21, "HSE06-D3(BJ)": 0.23, "rev-vdW-DF2": 0.04, "RPBE": 0.24, "ωB97M-V": 0.19}, {"member": "NMe₂", "note": "F* + Ga(NMe₂)₃ → NMe₂* + GaF(NMe₂)₂. NMe₂ is dimethylamide. The surface after is in the lowest form that was found with the ligand on that atom, and not the path's own. Its own record lists a doubt.", "r²SCAN+rVV10": -0.54, "rev-vdW-DF2": -0.54, "RPBE": 0.02, "HSE06-D3(BJ)": -0.44, "ωB97M-V": -0.55}], "agreement": {"margin": 0.03, "all methods but RPBE": {"on_each_member's_sign": {"agree": 2, "disagree": 0}, "on_each_pair's_order": {"agree": 1, "disagree": 0}}, "all methods": {"on_each_member's_sign": {"agree": 1, "disagree": 0, "too_close_to_tell": 1}, "on_each_pair's_order": {"agree": 1, "disagree": 0}}, "HSE06-D3(BJ) against r²SCAN+rVV10": {"on_each_member's_sign": {"agree": 2, "disagree": 0}, "on_each_pair's_order": {"agree": 1, "disagree": 0}, "mean_difference": 0.06, "mean_absolute_difference_as_percent_of_the_mean_size": 16.0, "mean_absolute_difference_in_changes_between_members_as_percent_of_their_mean_size": 10.7}, "rev-vdW-DF2 against r²SCAN+rVV10": {"on_each_member's_sign": {"agree": 2, "disagree": 0}, "on_each_pair's_order": {"agree": 1, "disagree": 0}, "mean_difference": -0.085, "mean_absolute_difference_as_percent_of_the_mean_size": 22.7, "mean_absolute_difference_in_changes_between_members_as_percent_of_their_mean_size": 22.7}, "ωB97M-V against r²SCAN+rVV10": {"on_each_member's_sign": {"agree": 2, "disagree": 0}, "on_each_pair's_order": {"agree": 1, "disagree": 0}, "mean_difference": -0.015, "mean_absolute_difference_as_percent_of_the_mean_size": 4.0, "mean_absolute_difference_in_changes_between_members_as_percent_of_their_mean_size": 1.3}, "RPBE against r²SCAN+rVV10": {"on_each_member's_sign": {"agree": 1, "disagree": 0, "too_close_to_tell": 1}, "on_each_pair's_order": {"agree": 1, "disagree": 0}, "mean_difference": 0.295, "mean_absolute_difference_as_percent_of_the_mean_size": 78.7, "mean_absolute_difference_in_changes_between_members_as_percent_of_their_mean_size": 70.7}}}]}